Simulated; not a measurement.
{"material": "amorphous MgO on monolayer MoTe₂", "family": "amorphous insulators on monolayer channels", "design": {"channel": "MoTe2", "host": "Mg", "guest": null, "share": 0.5, "nitrogen": 0}, "what": "one periodic stack of amorphous MgO and monolayer MoTe₂, with two interfaces", "formula": "Mg90Mo12H8O94Te24", "method": "A stack is periodic, with one perfect trigonal prismatic sheet of 12 formula units between the two faces of a film of the insulator. The film was melted and quenched alone by the learned potential PET-MAD, with every mass set to 25 u, and four hydrogens on each face, which extra anions balance (two H₂O in an oxide). Restraints kept it within 21 Å, the anions apart, and each hydrogen on an anion near its face. That potential, with D3's dispersion, laid the sheet on the film and set the stack's height. Then r²SCAN+rVV10 relaxed its atoms for up to about eight steps at Γ, and r²SCAN at one other k-point lined up the sheet and the film's middle by the potentials at their atoms. The insulator's edges are medians over 6 cells of the glass alone, which PET-MAD quenched and r²SCAN relaxed. They are from PBE0 with 1/ε∞ of exact exchange, in one snapshot of PET-MAD's zero-point and 300 K vibrations. The sheet is cut from the 2H crystal, as r²SCAN+rVV10 relaxes that. Its edges are the free sheet's in HSE06, each moved as spin–orbit coupling moves r²SCAN's. The code is our DFT code, but for the crystal, the spin–orbit shifts and the glass's ε∞, which are VASP's.", "check_against_measurements": {"summary": "This method failed its check, against 20 barriers for holes by photoemission on MoS₂ and WS₂ of one or more layers. A change of insulator was 1.31 eV off (root mean square), where 0.5 was allowed and predicting no change gives 1.28. The values were 1.0 eV off, and the worst, one each of TiO₂ and ZnO, 2.5 eV. Three changes of channel on silica were 0.95 eV off, against 0.57. Six conduction edges by internal photoemission were from 0.4 eV too low to 1.4 eV too high. These figures are from before hydrogen was tethered to the anions in the melt. The channel's gap, which the barrier for electrons subtracts, is unchecked, as are the density, the permittivity and the bonds.", "properties": {}}, "caveats": ["The barriers rest on the dipoles of the film's faces, which the potential and the assumed amount of hydrogen set, and the standard errors leave that out. The potential feels no long-range field, and nothing keeps a film unpolarised. So a stack's barriers are for the film's middle, between faces whose own can differ by 2 eV. An insulator that is grown on a sheet may meet it quite differently, and its screening of the sheet's gap isn't included.", "A stack has a gap if r²SCAN gives it over 0.3 eV at its one k-point. The others are averaged in, and the mean is unsound if they are the majority.", "By our own rule, a cell is partly crystallised if its cations' strongest Bragg peak is over half a perfect crystal's. Glassy ones have 0.15 to 0.4 of it, and some lie between.", "The hybrid's gaps of these glasses can miss those of real films by about 2 eV either way. Silica's is 9.9 eV against a measured 8.9 (Afanas'ev and Stesmans, 2000).", "The quick quench leaves defects in some films, such as molecules of water, or silicon with under four anions."], "this_stack": {"electron_barrier_ev": 2.038, "hole_barrier_ev": 2.25, "r2scan_gap_at_one_k_point_ev": 1.418}, "mean_of_all_stacks": {"electron_barrier_ev": 2.377, "hole_barrier_ev": 1.91, "percent_with_a_gap": 100.0}, "partly_crystallised": false, "strongest_bragg_peak_of_the_cations": 0.214, "closest_pair_across_without_hydrogen": {"atoms": "Te–O", "angstrom": 2.93}, "hydrogens_on_no_anion": 0, "quench_ps": 15.6, "structure_from_learned_potential": {"lattice_angstrom": [[12.271, 0.0, 0.0], [-6.135, 10.627, 0.0], [0.0, 0.0, 26.921]], "sites_fractional": [["Mo", 0.1827, 0.6947, 0.0708], ["Te", 0.8459, 0.3597, 0.0042], ["Te", 0.847, 0.3603, 0.1371], ["Mo", 0.3463, 0.0245, 0.071], ["Te", 0.0138, 0.695, 0.006], ["Te", 0.0143, 0.6967, 0.1355], ["Mo", 0.1815, 0.1971, 0.0693], ["Te", 0.845, 0.8595, 0.004], ["Te", 0.8465, 0.8605, 0.1381], ["Mo", 0.3471, 0.5267, 0.0707], ["Te", 0.0118, 0.1933, 0.0036], ["Te", 0.0151, 0.194, 0.1369], ["Mo", 0.5126, 0.8606, 0.0714], ["Te", 0.18, 0.5264, 0.0041], ["Te", 0.1801, 0.527, 0.1368], ["Mo", 0.5139, 0.3605, 0.0716], ["Te", 0.1807, 0.0277, 0.0036], ["Te", 0.1824, 0.0327, 0.1351], ["Mo", 0.6804, 0.693, 0.0714], ["Te", 0.3496, 0.3621, 0.0035], ["Te", 0.3465, 0.3605, 0.1376], ["Mo", 0.8461, 0.0265, 0.0709], ["Te", 0.5141, 0.694, 0.0047], ["Te", 0.5131, 0.6928, 0.1379], ["Mo", 0.68, 0.1922, 0.0716], ["Te", 0.3471, 0.8592, 0.0033], ["Te", 0.3456, 0.8594, 0.1386], ["Mo", 0.8445, 0.5261, 0.0712], ["Te", 0.5115, 0.1907, 0.0062], ["Te", 0.5125, 0.1918, 0.138], ["Mo", 0.013, 0.864, 0.0703], ["Te", 0.6796, 0.5264, 0.0041], ["Te", 0.6796, 0.527, 0.1385], ["Mo", 0.0133, 0.36, 0.0707], ["Te", 0.679, 0.0259, 0.0042], ["Te", 0.6799, 0.0255, 0.1382], ["O", 0.7345, 0.0934, 0.5434], ["O", 0.7018, 0.1254, 0.8001], ["Mg", 0.1059, 0.9149, 0.565], ["Mg", 0.6789, 0.3077, 0.3432], ["O", 0.1828, 0.9792, 0.3289], ["O", 0.7554, 0.8802, 0.5733], ["Mg", 0.5872, 0.1597, 0.6353], ["O", 0.1747, 0.1377, 0.6819], ["O", 0.2294, 0.2493, 0.2928], ["Mg", 0.5107, 0.867, 0.3226], ["Mg", 0.5155, 0.9251, 0.6921], ["O", 0.2111, 0.7979, 0.4664], ["O", 0.4951, 0.6233, 0.5745], ["Mg", 0.2704, 0.9517, 0.2656], ["Mg", 0.6001, 0.3945, 0.8486], ["O", 0.4114, 0.129, 0.6187], ["Mg", 0.8527, 0.2106, 0.5925], ["O", 0.9464, 0.0464, 0.2667], ["O", 0.9325, 0.3895, 0.8271], ["O", 0.3008, 0.504, 0.2508], ["Mg", 0.1119, 0.2729, 0.5406], ["Mg", 0.2744, 0.6894, 0.6804], ["O", 0.9057, 0.1107, 0.8547], ["O", 0.3684, 0.0036, 0.4077], ["Mg", 0.0966, 0.1908, 0.7386], ["O", 0.4386, 0.3462, 0.8087], ["O", 0.4516, 0.288, 0.4752], ["Mg", 0.1269, 0.0674, 0.2786], ["O", 0.8799, 0.7117, 0.3395], ["O", 0.148, 0.4099, 0.3523], ["O", 0.1169, 0.0905, 0.7902], ["O", 0.9728, 0.3364, 0.2727], ["Mg", 0.5496, 0.739, 0.5172], ["O", 0.711, 0.59, 0.5167], ["Mg", 0.4219, 0.2987, 0.2857], ["O", 0.3925, 0.6233, 0.6691], ["Mg", 0.6965, 0.8465, 0.4051], ["Mg", 0.5914, 0.5276, 0.5741], ["O", 0.2017, 0.8244, 0.5821], ["Mg", 0.4091, 0.837, 0.4338], ["O", 0.6493, 0.7511, 0.2766], ["Mg", 0.3346, 0.8914, 0.8551], ["Mg", 0.9782, 0.6306, 0.3192], ["Mg", 0.528, 0.3283, 0.7508], ["Mg", 0.683, 0.9659, 0.6127], ["Mg", 0.9234, 0.1019, 0.3916], ["O", 0.9321, 0.5347, 0.5741], ["Mg", 0.2405, 0.6056, 0.3501], ["O", 0.6343, 0.2985, 0.897], ["Mg", 0.31, 0.6847, 0.7891], ["Mg", 0.0848, 0.4596, 0.7055], ["Mg", 0.571, 0.7001, 0.639], ["Mg", 0.504, 0.1804, 0.4342], ["O", 0.6615, 0.0037, 0.2847], ["O", 0.7178, 0.8134, 0.4771], ["O", 0.686, 0.6271, 0.6322], ["Mg", 0.3822, 0.0811, 0.3405], ["O", 0.7751, 0.3738, 0.4985], ["O", 0.9908, 0.4096, 0.4297], ["Mg", 0.8434, 0.2442, 0.4926], ["O", 0.3747, 0.4183, 0.3927], ["O", 0.4201, 0.1407, 0.7379], ["Mg", 0.6452, 0.6255, 0.4539], ["O", 0.6746, 0.2332, 0.4097], ["Mg", 0.8304, 0.5968, 0.3936], ["Mg", 0.3729, 0.3871, 0.4631], ["Mg", 0.8139, 0.4221, 0.7719], ["Mg", 0.4756, 0.6061, 0.2813], ["O", 0.1777, 0.3669, 0.7138], ["Mg", 0.105, 0.6108, 0.43], ["Mg", 0.4401, 0.6052, 0.3948], ["Mg", 0.0608, 0.955, 0.6912], ["Mg", 0.0453, 0.7901, 0.4682], ["O", 0.7067, 0.2542, 0.2769], ["Mg", 0.0502, 0.5895, 0.8331], ["O", 0.8771, 0.8564, 0.7106], ["O", 0.9618, 0.7791, 0.5282], ["Mg", 0.0641, 0.4819, 0.5721], ["O", 0.4706, 0.0865, 0.5035], ["O", 0.9445, 0.6014, 0.8862], ["Mg", 0.808, 0.998, 0.5083], ["Mg", 0.0579, 0.6707, 0.6168], ["Mg", 0.7015, 0.0929, 0.399], ["Mg", 0.6049, 0.9449, 0.8123], ["O", 0.8553, 0.4617, 0.3541], ["O", 0.9119, 0.1267, 0.7465], ["O", 0.2157, 0.3736, 0.4844], ["O", 0.6376, 0.1048, 0.6956], ["Mg", 0.5194, 0.5387, 0.8037], ["Mg", 0.9301, 0.0063, 0.5993], ["Mg", 0.2255, 0.2896, 0.362], ["O", 0.0006, 0.9025, 0.6218], ["Mg", 0.0411, 0.6871, 0.7322], ["Mg", 0.1462, 0.3595, 0.2789], ["Mg", 0.9797, 0.8896, 0.3614], ["O", 0.2255, 0.7158, 0.8423], ["Mg", 0.8612, 0.3936, 0.2495], ["O", 0.2875, 0.6342, 0.4241], ["Mg", 0.5481, 0.7471, 0.7441], ["O", 0.9276, 0.6021, 0.7872], ["O", 0.9169, 0.8328, 0.8187], ["Mg", 0.1973, 0.8731, 0.3822], ["O", 0.3376, 0.871, 0.6822], ["Mg", 0.0952, 0.9187, 0.7994], ["O", 0.4963, 0.2606, 0.354], ["O", 0.9018, 0.3711, 0.7185], ["Mg", 0.773, 0.7498, 0.7691], ["O", 0.5397, 0.4848, 0.3018], ["O", 0.6712, 0.484, 0.4225], ["Mg", 0.9151, 0.9935, 0.8082], ["O", 0.8539, 0.0931, 0.6415], ["O", 0.976, 0.3141, 0.5452], ["Mg", 0.6984, 0.659, 0.3187], ["O", 0.8469, 0.9351, 0.3613], ["O", 0.216, 0.0492, 0.5172], ["O", 0.8525, 0.187, 0.3558], ["O", 0.2755, 0.9867, 0.8172], ["O", 0.4021, 0.1345, 0.264], ["Mg", 0.3016, 0.5572, 0.4872], ["O", 0.5273, 0.98, 0.6066], ["O", 0.1073, 0.917, 0.24], ["O", 0.7121, 0.8759, 0.7809], ["Mg", 0.5502, 0.0883, 0.2668], ["Mg", 0.5517, 0.0054, 0.5334], ["O", 0.5118, 0.9833, 0.8637], ["O", 0.4055, 0.9426, 0.3031], ["O", 0.1267, 0.8714, 0.7329], ["O", 0.5849, 0.3634, 0.5655], ["O", 0.9448, 0.6145, 0.4472], ["O", 0.4708, 0.5847, 0.4709], ["Mg", 0.5312, 0.4311, 0.373], ["O", 0.6836, 0.4107, 0.7092], ["Mg", 0.1106, 0.351, 0.4279], ["O", 0.222, 0.365, 0.5949], ["O", 0.9956, 0.0795, 0.5302], ["Mg", 0.3607, 0.4931, 0.7218], ["O", 0.6407, 0.3018, 0.7996], ["Mg", 0.6282, 0.4035, 0.4914], ["O", 0.6288, 0.858, 0.6759], ["O", 0.2314, 0.5937, 0.5437], ["O", 0.1315, 0.5604, 0.6393], ["Mg", 0.3049, 0.1585, 0.8005], ["O", 0.4138, 0.6803, 0.332], ["O", 0.0978, 0.1816, 0.4121], ["O", 0.4553, 0.8309, 0.5054], ["Mg", 0.756, 0.3822, 0.5691], ["Mg", 0.3077, 0.9444, 0.7444], ["Mg", 0.0984, 0.0663, 0.4696], ["O", 0.5723, 0.9073, 0.3948], ["O", 0.6077, 0.6205, 0.737], ["O", 0.8222, 0.0978, 0.4495], ["Mg", 0.9648, 0.3681, 0.3517], ["O", 0.9441, 0.5732, 0.2518], ["O", 0.4631, 0.8505, 0.7623], ["Mg", 0.8807, 0.2119, 0.8052], ["Mg", 0.4251, 0.1951, 0.5447], ["O", 0.1326, 0.6875, 0.3595], ["O", 0.1677, 0.624, 0.7403], ["Mg", 0.5966, 0.1587, 0.7551], ["Mg", 0.2752, 0.7638, 0.5304], ["O", 0.6769, 0.5736, 0.8349], ["Mg", 0.8142, 0.1698, 0.2868], ["O", 0.767, 0.2911, 0.6242], ["Mg", 0.802, 0.7734, 0.5344], ["O", 0.4052, 0.5969, 0.7822], ["Mg", 0.3167, 0.5482, 0.5997], ["Mg", 0.3555, 0.1826, 0.677], ["Mg", 0.7943, 0.957, 0.7127], ["O", 0.4212, 0.3722, 0.6902], ["Mg", 0.8262, 0.4041, 0.4292], ["O", 0.9393, 0.6385, 0.6706], ["Mg", 0.8604, 0.7424, 0.6549], ["Mg", 0.8792, 0.5911, 0.5164], ["Mg", 0.7679, 0.9214, 0.2913], ["Mg", 0.6198, 0.1622, 0.8554], ["Mg", 0.6101, 0.5086, 0.686], ["Mg", 0.8335, 0.4466, 0.67], ["O", 0.6269, 0.6672, 0.3852], ["Mg", 0.8587, 0.6605, 0.8426], ["Mg", 0.2359, 0.3073, 0.6571], ["Mg", 0.3017, 0.9874, 0.476], ["Mg", 0.3516, 0.9468, 0.6187], ["Mg", 0.8247, 0.1936, 0.6976], ["O", 0.0747, 0.9181, 0.4231], ["H", 0.9645, 0.6286, 0.2238], ["H", 0.0597, 0.8828, 0.2104], ["H", 0.2855, 0.5465, 0.224], ["H", 0.9464, 0.054, 0.2309], ["H", 0.9688, 0.6232, 0.9201], ["H", 0.6332, 0.3014, 0.9325], ["H", 0.8971, 0.3845, 0.8597], ["H", 0.9503, 0.1346, 0.8854]]}, "structure_after_r2scan": {"lattice_angstrom": [[12.271, 0.0, 0.0], [-6.135, 10.627, 0.0], [0.0, 0.0, 26.921]], "sites_fractional": [["Mo", 0.1483, 0.745, 0.0725], ["Te", 0.807, 0.413, 0.0049], ["Te", 0.8054, 0.4104, 0.1403], ["Mo", 0.296, 0.0699, 0.0726], ["Te", 0.9724, 0.7469, 0.0098], ["Te", 0.9713, 0.7459, 0.1345], ["Mo", 0.1481, 0.247, 0.0696], ["Te", 0.8058, 0.9131, 0.0037], ["Te", 0.8049, 0.9123, 0.1411], ["Mo", 0.2987, 0.571, 0.0713], ["Te", 0.9704, 0.2452, 0.0077], ["Te", 0.9746, 0.2449, 0.1352], ["Mo", 0.4736, 0.9196, 0.0718], ["Te", 0.1395, 0.579, 0.0035], ["Te", 0.1415, 0.5784, 0.1405], ["Mo", 0.4741, 0.4225, 0.0715], ["Te", 0.1391, 0.0779, 0.0028], ["Te", 0.1406, 0.0852, 0.1395], ["Mo", 0.6486, 0.7453, 0.0724], ["Te", 0.3085, 0.4147, 0.0021], ["Te", 0.3056, 0.4104, 0.1388], ["Mo", 0.7966, 0.0704, 0.0724], ["Te", 0.4745, 0.7458, 0.0078], ["Te", 0.4728, 0.7443, 0.1359], ["Mo", 0.6458, 0.2443, 0.0725], ["Te", 0.3061, 0.9116, 0.0039], ["Te", 0.3079, 0.9124, 0.1401], ["Mo", 0.7958, 0.5699, 0.0725], ["Te", 0.47, 0.2449, 0.0092], ["Te", 0.4717, 0.247, 0.1361], ["Mo", 0.9728, 0.9237, 0.0725], ["Te", 0.641, 0.58, 0.003], ["Te", 0.6383, 0.5786, 0.1414], ["Mo", 0.974, 0.4205, 0.0725], ["Te", 0.639, 0.0786, 0.0036], ["Te", 0.6375, 0.0782, 0.1409], ["O", 0.7412, 0.0823, 0.5426], ["O", 0.7066, 0.1108, 0.801], ["Mg", 0.114, 0.9029, 0.5637], ["Mg", 0.6837, 0.3017, 0.3428], ["O", 0.1851, 0.9632, 0.3232], ["O", 0.7619, 0.868, 0.5719], ["Mg", 0.5945, 0.1475, 0.6356], ["O", 0.1801, 0.1234, 0.6828], ["O", 0.2429, 0.249, 0.2893], ["Mg", 0.5229, 0.8616, 0.3204], ["Mg", 0.5216, 0.9111, 0.6931], ["O", 0.2218, 0.7893, 0.4645], ["O", 0.5002, 0.6107, 0.5745], ["Mg", 0.2841, 0.9458, 0.2617], ["Mg", 0.5956, 0.3702, 0.8531], ["O", 0.4189, 0.1176, 0.619], ["Mg", 0.8585, 0.1981, 0.5922], ["O", 0.9635, 0.0268, 0.2645], ["O", 0.9371, 0.3771, 0.8298], ["O", 0.3062, 0.5088, 0.2501], ["Mg", 0.1177, 0.2622, 0.5399], ["Mg", 0.2795, 0.6758, 0.682], ["O", 0.9157, 0.1044, 0.8555], ["O", 0.3748, 0.0018, 0.405], ["Mg", 0.1001, 0.175, 0.7394], ["O", 0.4396, 0.3289, 0.8116], ["O", 0.4615, 0.2799, 0.4741], ["Mg", 0.1486, 0.068, 0.2733], ["O", 0.8923, 0.7086, 0.3363], ["O", 0.1582, 0.4028, 0.3502], ["O", 0.1196, 0.0757, 0.7919], ["O", 0.9801, 0.336, 0.272], ["Mg", 0.5596, 0.7289, 0.5177], ["O", 0.7189, 0.5806, 0.5159], ["Mg", 0.4357, 0.2951, 0.284], ["O", 0.3976, 0.608, 0.671], ["Mg", 0.7056, 0.8378, 0.4037], ["Mg", 0.5991, 0.5166, 0.5742], ["O", 0.2089, 0.8126, 0.582], ["Mg", 0.4181, 0.8236, 0.4333], ["O", 0.658, 0.7488, 0.2751], ["Mg", 0.3391, 0.8764, 0.8557], ["Mg", 0.9973, 0.6348, 0.3175], ["Mg", 0.53, 0.313, 0.7538], ["Mg", 0.6887, 0.9512, 0.6123], ["Mg", 0.9326, 0.0941, 0.3901], ["O", 0.9426, 0.5282, 0.5722], ["Mg", 0.2514, 0.5974, 0.3494], ["O", 0.6206, 0.2669, 0.9015], ["Mg", 0.3152, 0.6691, 0.7907], ["Mg", 0.0888, 0.4457, 0.707], ["Mg", 0.5734, 0.6846, 0.6396], ["Mg", 0.5127, 0.1731, 0.4329], ["O", 0.6739, 0.0011, 0.2808], ["O", 0.727, 0.8043, 0.4753], ["O", 0.6881, 0.6112, 0.6343], ["Mg", 0.3908, 0.0759, 0.3378], ["O", 0.7844, 0.3652, 0.4978], ["O", 0.0011, 0.4056, 0.426], ["Mg", 0.8466, 0.2322, 0.4928], ["O", 0.3845, 0.4114, 0.391], ["O", 0.4236, 0.1264, 0.7393], ["Mg", 0.655, 0.6165, 0.4529], ["O", 0.6846, 0.2271, 0.4075], ["Mg", 0.8401, 0.592, 0.3903], ["Mg", 0.3805, 0.3766, 0.4617], ["Mg", 0.8149, 0.4076, 0.7751], ["Mg", 0.4846, 0.6012, 0.2807], ["O", 0.1801, 0.3515, 0.715], ["Mg", 0.116, 0.6037, 0.4289], ["Mg", 0.4497, 0.5974, 0.3947], ["Mg", 0.0668, 0.94, 0.6902], ["Mg", 0.0556, 0.7829, 0.4653], ["O", 0.7111, 0.2505, 0.2763], ["Mg", 0.0536, 0.5773, 0.836], ["O", 0.8836, 0.8446, 0.7098], ["O", 0.9715, 0.7712, 0.525], ["Mg", 0.0708, 0.4712, 0.5718], ["O", 0.4802, 0.0766, 0.5019], ["O", 0.9608, 0.6058, 0.8907], ["Mg", 0.8163, 0.9892, 0.5071], ["Mg", 0.0639, 0.6586, 0.6178], ["Mg", 0.7117, 0.0863, 0.3975], ["Mg", 0.6099, 0.9297, 0.8126], ["O", 0.8666, 0.4566, 0.3457], ["O", 0.9164, 0.1128, 0.7465], ["O", 0.2233, 0.3633, 0.4836], ["O", 0.6434, 0.0918, 0.6962], ["Mg", 0.5264, 0.5245, 0.8076], ["Mg", 0.9367, 0.9932, 0.5985], ["Mg", 0.2353, 0.2857, 0.3594], ["O", 0.0057, 0.8865, 0.6206], ["Mg", 0.0429, 0.671, 0.734], ["Mg", 0.1542, 0.3582, 0.2769], ["Mg", 0.9924, 0.8878, 0.3576], ["O", 0.2309, 0.6996, 0.8447], ["Mg", 0.8691, 0.4047, 0.261], ["O", 0.2969, 0.6232, 0.4234], ["Mg", 0.5541, 0.7307, 0.7458], ["O", 0.9295, 0.5879, 0.7899], ["O", 0.9191, 0.8186, 0.8204], ["Mg", 0.2067, 0.8674, 0.3801], ["O", 0.3436, 0.858, 0.683], ["Mg", 0.097, 0.9033, 0.8001], ["O", 0.5034, 0.2561, 0.3512], ["O", 0.9054, 0.3559, 0.7214], ["Mg", 0.784, 0.7418, 0.7682], ["O", 0.5522, 0.4816, 0.2991], ["O", 0.684, 0.4732, 0.4201], ["Mg", 0.9188, 0.9818, 0.8096], ["O", 0.8596, 0.0801, 0.6411], ["O", 0.9815, 0.3034, 0.5446], ["Mg", 0.7101, 0.6573, 0.3165], ["O", 0.8546, 0.9273, 0.3596], ["O", 0.2241, 0.0379, 0.5158], ["O", 0.8625, 0.1787, 0.3533], ["O", 0.2778, 0.9704, 0.8183], ["O", 0.4095, 0.129, 0.2613], ["Mg", 0.3113, 0.5474, 0.4875], ["O", 0.5343, 0.9679, 0.6066], ["O", 0.1422, 0.9353, 0.2241], ["O", 0.7195, 0.8639, 0.7816], ["Mg", 0.5607, 0.0835, 0.264], ["Mg", 0.5585, 0.994, 0.5331], ["O", 0.5163, 0.9647, 0.8654], ["O", 0.4176, 0.9378, 0.3001], ["O", 0.1289, 0.8555, 0.7339], ["O", 0.5942, 0.3533, 0.5651], ["O", 0.9532, 0.6061, 0.4439], ["O", 0.4807, 0.5751, 0.4702], ["Mg", 0.5427, 0.4286, 0.3711], ["O", 0.6862, 0.3935, 0.7123], ["Mg", 0.1188, 0.3432, 0.4271], ["O", 0.2247, 0.3521, 0.5955], ["O", 0.003, 0.0688, 0.5292], ["Mg", 0.3625, 0.4761, 0.7241], ["O", 0.6417, 0.2843, 0.8029], ["Mg", 0.6375, 0.3946, 0.4909], ["O", 0.6345, 0.8436, 0.6761], ["O", 0.2383, 0.583, 0.5435], ["O", 0.1371, 0.547, 0.64], ["Mg", 0.3071, 0.1426, 0.802], ["O", 0.4257, 0.6752, 0.332], ["O", 0.1081, 0.1747, 0.4096], ["O", 0.4637, 0.8193, 0.5048], ["Mg", 0.7669, 0.3753, 0.5692], ["Mg", 0.3104, 0.9303, 0.7447], ["Mg", 0.1084, 0.0586, 0.4684], ["O", 0.5818, 0.9004, 0.3932], ["O", 0.6188, 0.6064, 0.7417], ["O", 0.8318, 0.0908, 0.4482], ["Mg", 0.9755, 0.3606, 0.3507], ["O", 0.9677, 0.584, 0.249], ["O", 0.4689, 0.834, 0.7631], ["Mg", 0.8864, 0.2009, 0.8045], ["Mg", 0.4346, 0.1844, 0.5443], ["O", 0.1468, 0.6833, 0.3583], ["O", 0.1723, 0.6104, 0.7417], ["Mg", 0.6017, 0.1454, 0.7558], ["Mg", 0.2825, 0.7534, 0.53], ["O", 0.676, 0.55, 0.8438], ["Mg", 0.8207, 0.1701, 0.2847], ["O", 0.775, 0.2808, 0.6244], ["Mg", 0.8127, 0.7655, 0.5321], ["O", 0.411, 0.5811, 0.7843], ["Mg", 0.321, 0.5356, 0.6003], ["Mg", 0.3625, 0.1707, 0.6777], ["Mg", 0.7993, 0.9438, 0.7127], ["O", 0.4258, 0.3589, 0.6927], ["Mg", 0.8355, 0.3991, 0.4284], ["O", 0.9421, 0.6219, 0.6717], ["Mg", 0.8642, 0.7273, 0.6549], ["Mg", 0.8892, 0.5831, 0.5143], ["Mg", 0.781, 0.9196, 0.2896], ["Mg", 0.6224, 0.1442, 0.8566], ["Mg", 0.6147, 0.4946, 0.689], ["Mg", 0.8355, 0.4301, 0.6729], ["O", 0.6373, 0.6569, 0.3837], ["Mg", 0.8592, 0.6459, 0.8458], ["Mg", 0.2387, 0.2934, 0.6577], ["Mg", 0.3116, 0.9793, 0.4743], ["Mg", 0.3582, 0.9342, 0.6192], ["Mg", 0.8308, 0.1801, 0.6979], ["O", 0.0845, 0.911, 0.4199], ["H", 0.9592, 0.6318, 0.2226], ["H", 0.0603, 0.861, 0.2264], ["H", 0.291, 0.5651, 0.2302], ["H", 0.9599, 0.0309, 0.2287], ["H", 0.0053, 0.6542, 0.9193], ["H", 0.6425, 0.2815, 0.9358], ["H", 0.9029, 0.364, 0.8631], ["H", 0.9788, 0.1398, 0.8809]]}, "definitions": "The barrier for holes is the channel's valence edge less the insulator's, and that for electrons is the insulator's conduction edge less the channel's. By our own rule, the glass's valence edge passes over one filled level for every 20 anions, which in oxides usually puts it 0.2 to 0.7 eV under the highest, and with nitrogen can put it further. Its conduction edge passes over up to as many empty levels that are spread over fewer than ten atoms.", "run_times": ["r²SCAN and HSE06 on the channel in our DFT code, 2 runs (3 to 12 atoms): 17 to 235 s each on 16 vCPUs (AMD EPYC, Intel Xeon).", "melt, quench and vibrations of the glass with PET-MAD, 6 runs (132 atoms): 2,167 to 2,276 s each on 4 vCPUs (AMD EPYC).", "r²SCAN relaxation of the glass in our DFT code, 6 runs (132 atoms): 111 to 925 s each on 16 vCPUs (AMD EPYC, Intel Xeon).", "levels of the glass in our DFT code, once with HSE06 and twice with dielectric-dependent PBE0, 6 runs (132 atoms): 323 to 548 s each on 16 vCPUs (AMD EPYC).", "melt and quench of the film with PET-MAD, 16 runs (192 atoms): 2,750 to 3,723 s each on 4 vCPUs (AMD EPYC).", "relaxation of the sheet on the film with PET-MAD and D3, 16 runs (228 atoms): 575 to 1,003 s each on 4 vCPUs (AMD EPYC).", "r²SCAN+rVV10 relaxation of the stack in our DFT code, 16 runs (228 atoms): 122 to 346 s each on 16 vCPUs (AMD EPYC, Intel Xeon)."]}